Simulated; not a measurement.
{"formula": "Cs2Ge3Br8", "space_group": "C2/m", "property": "relaxed structure and formation energy", "method": {"name": "r²SCAN+rVV10", "program": "dft"}, "notes": ["A learned potential took the relaxation's first steps, and DFT finished it. No distortion of lower symmetry was looked for, except any that an order of spins or orbitals brings, so the crystal may be unstable against one.", "The hull is built from a list of measured and predicted phases of these elements, in the same method. Most of those were relaxed by a learned potential and then loosely by DFT, which in a few left the potential's cell as it was.", "A label such as Ge1 counts that element's sites, in the structure's order.", "The formation energy is relative to bcc Cs, diamond Ge and solid Br₂.", "Our list of phases has no other structure of this formula, so none was compared.", "The gap of a halide in r²SCAN+rVV10 is typically 25 to 35% too narrow, by our tests."], "values": {"formation_energy_eV_per_atom": -1.002, "energy_above_hull_meV_per_atom": 81, "cohesive_energy_eV_per_atom": 2.97, "band_gap_eV": 2.89, "gap_is_direct": false, "least_direct_gap_eV": 2.95, "density_g_per_cm3": 3.89, "volume_Å3_per_atom": 36.9, "magnetic_order": "none", "dimensions_of_bonding": 3, "is_polar": false, "nearest_neighbours_Å": {"Ge–Br": 2.68, "Cs–Br": 3.51}, "neighbours": {"Cs": "6 Br at 3.51 to 3.58 Å [distorted CsBr₆ trigonal prism]", "Ge1": "6 Br (4 at 2.80 and 2 at 2.83 Å) [GeBr₆ octahedron]", "Ge2": "6 Br (2 at 2.68, 2 at 2.79 and 2 at 3.04 Å) [GeBr₆ octahedron, uneven bonds, angles 84 to 95°]", "Br1": "3 Ge (1 at 2.83 and 2 at 3.04 Å) and 1 Cs at 3.53 Å", "Br2": "2 Ge at 2.68 Å (94° apart) and 1 Cs at 3.51 Å", "Br3": "2 Ge at 2.79 and 2.80 Å (97° apart) and 2 Cs at 3.54 and 3.58 Å"}, "shortest_distances_of_other_pairs_Å": {"Ge–Ge": 3.92}, "lowest_mixture_of_other_formulas": [{"formula": "CsGeBr3", "space_group": "R3m", "share_of_atoms": 0.769, "formation_energy_eV_per_atom": -1.239, "structure_is_from": "the Materials Project"}, {"formula": "GeBr2", "space_group": "P2_1/c", "share_of_atoms": 0.231, "formation_energy_eV_per_atom": -0.563, "structure_is_from": "the Materials Project"}], "energy_above_that_mixture_meV_per_atom": 81}, "structure": {"cell": {"a": 17.075, "b": 8.019, "c": 7.289, "beta": 105.99}, "sites": [["Cs", "4i", 0.257, 0, 0.8169], ["Ge", "2a", 0, 0, 0], ["Ge", "4h", 0, 0.2554, 0.5], ["Br", "4i", 0.106, 0, 0.3738], ["Br", "4i", 0.4018, 0, 0.5562], ["Br", "8j", 0.0917, 0.2462, 0.8819]], "relaxed_in": "r²SCAN+rVV10", "before_relaxation": {"source": "a calculated one from the Alexandria database", "space_group": "C2/m", "cell": {"a": 17.349, "b": 8.427, "c": 7.406, "beta": 107.06}, "sites": [["Cs", "4i", 0.2618, 0, 0.8207], ["Ge", "2a", 0, 0, 0], ["Ge", "4h", 0, 0.2585, 0.5], ["Br", "4i", 0.0982, 0, 0.3848], ["Br", "4i", 0.3992, 0, 0.54], ["Br", "8j", 0.0929, 0.2338, 0.8853]]}}, "notes_on_the_results": {"notes": ["Through its 6 Br, each Ge shares edges with 4 Ge. That count leaves out Cs.", "No moments survive from a start with parallel spins.", "The band gap is indirect, from a point near k = (0.92, 0.39, 0.03) to the zone-boundary point k = (1, 0, 0). The least direct gap lies at the zone-boundary point k = (1, 0, 0). Here k is in the reciprocal axes of the conventional cell."], "on_the_method": {"known_error": "On compounds with a large volume per atom in our tests, it missed measured formation enthalpies by 0.06 eV per atom and volumes by 1.7% on average. Its competing phases and elements may have used any of our builds. Put on one zero, their energies agreed within 0.13 meV per atom in nine of ten, but about one magnetic run in fifty ended in another state."}}, "run_times": {"relaxation_and_ground_state": ["The learned potential PET-MAD, first guess at the structure, which DFT may not use (13 atoms): 12 s on 4 vCPUs (AMD EPYC).", "r²SCAN+rVV10 single point (13 atoms, 24 k-points, spin-polarised): 32 s on 4 vCPUs (Intel Xeon).", "r²SCAN+rVV10 relaxation, 2 runs (13 atoms): 6 s (24 k-points, 8 steps) and 12 s (80 k-points, 2 steps) on 16 vCPUs.", "r²SCAN+rVV10 single point with band energies, 2 runs (13 atoms, 24 k-points): 6 s (bands at 64 k-points) and 12 s (bands at 36 k-points) on 16 vCPUs.", "Together these used 13 vCPU-minutes."]}}